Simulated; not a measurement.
{"formula": "La2RhIr4B4", "space_group": "Fmmm", "property": "plasma frequency and Fermi velocity", "method": {"name": "r²SCAN", "program": "The DFT code and BoltzTraP2 26.3.1", "known_error": "In our tests on 28 metals, its plasma frequencies missed the measured ones by 13% in the median and were mostly too high, most of all in the magnets Fe and FeSn, at 1.7 and 2.6 times the measured."}, "notes": ["BoltzTraP2 interpolated the bands from 240 irreducible k-points. The sums over the Fermi surface are at 300 K, without spin–orbit coupling. The plasma frequency is Drude's, unscreened. All electrons are taken to have one mean free path λ, which isn't calculated. Correlations that make electrons heavier are left out."], "structure": {"cell": {"a": 5.555, "b": 10.099, "c": 11.346}, "sites": [["La", "8i", 0, 0, 0.3588], ["Rh", "4a", 0, 0, 0], ["Ir", "8e", 0.25, 0.25, 0], ["Ir", "8f", 0.25, 0.25, 0.25], ["B", "16m", 0, 0.1621, 0.1299]], "relaxed_in": "r²SCAN", "starting_structure": "a calculated one from the Open Quantum Materials Database"}, "values": {"plasma_frequency_eV": 2.75, "rms_fermi_velocity_1e5_m_per_s": 3.83, "resistivity_times_mean_free_path_1e-16_ohm_m2": 27.1, "lowest_plasma_frequency_eV": 1.94, "highest_plasma_frequency_eV": 3.86, "resistivity_times_mean_free_path_along_best_axis_1e-16_ohm_m2": 15.3, "resistivity_times_mean_free_path_along_worst_axis_1e-16_ohm_m2": 49.1}, "ground_state": {"method": "r²SCAN", "program": "dft", "energy_above_hull_meV_per_atom": 18, "magnetic_order": "none"}, "notes_on_the_results": {"notes": ["The plasma frequency is 3.86 eV along b, 1.99 along c and 1.94 along a, with a root mean square of 2.75. On their own k-mesh, these sums have 0.28 states per eV and atom at the Fermi level.", "The resistivity times λ is 15.3 × 10⁻¹⁶ Ω m² along b, 39.8 along c and 49.1 along a, with a harmonic mean of 27.1."]}, "run_times": {"this_property": ["r²SCAN single point with band energies, 3 runs (11 atoms, 7×7×7 k-mesh): from 9 s (bands at 99 k-points) to 17 s (bands at 320 k-points) on 16 vCPUs (AMD EPYC), summing to 37 s.", "BoltzTraP2, band interpolation and Boltzmann transport, 2 runs (11 atoms, 6 bands): 4 s (99 irreducible k-points) and 4 s (240 irreducible k-points) on 4 vCPUs (AMD EPYC).", "Together these used 10 vCPU-minutes."]}}